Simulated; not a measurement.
{"formula": "K3Mn2S4", "space_group": "C2/c", "property": "altermagnetism and spin splitting", "method": {"name": "r²SCAN+rVV10", "program": "dft", "known_error": "Its classing of a given order agreed with a second analysis for all 137 antiferromagnets in our tests, so it is as sure as the calculated order and structure."}, "notes": ["These values belong to the calculated collinear order, which may well not be the real one, and another order would have others.", "In the calculated order, spins are opposed in all of the Mn–Mn pairs at 2.92 Å and in none at 4.14 Å. The real crystal's pattern can be another.", "The remaining notes are on the crystal's structure and ground state.", "r²SCAN+rVV10 can give a metal moments that are too large, or that the real one lacks, and can choose the wrong order."], "caution": "The crystal's structure or ground state is in some doubt; see the notes after the results.", "structure": {"cell": {"a": 13.733, "b": 10.281, "c": 6.468, "beta": 90.81}, "sites": [["K", "4e", 0, 0.1001, 0.25], ["K", "8f", 0.1146, 0.3659, 0.525], ["Mn", "8f", 0.2106, 0.1254, 0.9303], ["S", "8f", 0.125, 0.3174, 0.0124], ["S", "8f", 0.1681, 0.071, 0.5907]], "relaxed_in": "r²SCAN+rVV10", "starting_structure": "a calculated one from the Alexandria database"}, "values": {"is_altermagnet": false, "largest_spin_moment_within_a_sphere_μB": 3.8, "best_other_order_less_best_altermagnet_meV_per_magnetic_atom": -126}, "ground_state": {"method": "r²SCAN+rVV10", "program": "dft", "energy_above_hull_meV_per_atom": 14, "magnetic_order": "antiferromagnetic"}, "notes_on_the_results": {"notes": ["It isn't an altermagnet, since an inversion takes one spin's atoms to the other's, which makes the two spins' bands the same at every k-point. Of the orders that were searched, the best altermagnet lies 126 meV per Mn higher. That compares the best order of each sort on the structure and k-points of the search's rougher runs, and so leaves out what each gains by relaxing.", "The remaining notes are on the crystal's structure and ground state.", "The ground state's bands, in r²SCAN+rVV10, touch or overlap only slightly, and that functional can close a real gap."]}}